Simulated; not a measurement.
{"formula": "V3Rh", "space_group": "Immm", "property": "magnetic ground state among collinear orders", "method": {"name": "r²SCAN", "program": "dft", "known_error": "On metals of V to Ni other than oxides and halides in our tests, it told rightly whether a magnet has a net moment or is an antiferromagnet in 82 of 96, made strong magnets' net moments 14% too large on average, and gave moments to 13 of 22 that have no magnetic order. Its competing phases and elements may have used any of our builds. Put on one zero, their energies agreed within 0.13 meV per atom in nine of ten, but about one magnetic run in fifty ended in another state."}, "notes": ["The moments are spins alone, and a site's is that within a sphere whose radius is about 0.4 of its atom's shortest bond.", "A label such as V1 counts that element's sites, in the structure's order.", "Plain r²SCAN's moments in the antiferromagnetic metals that we tested were about right where the measured ones are large, but 1 to 2 μB too high where those are about 2 μB or less. Plain r²SCAN also gives moments, small or large, to many metals that have no magnetic order."], "caution": "Some of these results are doubtful; see the notes after them.", "values": {"magnetic_order": "antiferromagnetic", "kind_of_order_is_decided_in_this_method": false, "net_moment_μB_per_formula_unit": 0.0, "site_moments_μB": {"V1": [0.42, -0.42], "V2": [0.3, -0.3], "Rh": [0.06, -0.06]}, "list_of_orders": [{"order": "the ground state's order (spins opposed in all of the V1–V2 pairs at 2.54 Å)", "energy_meV_per_magnetic_atom": -0.5}, {"order": "parallel spins (0.2 μB on only 1/3 of the V)", "energy_meV_per_magnetic_atom": 0}, {"order": "no moments", "energy_meV_per_magnetic_atom": 0.4}]}, "structure": {"cell": {"a": 2.953, "b": 4.253, "c": 8.439}, "sites": [["V", "2a", 0, 0, 0], ["V", "4j", 0.5, 0, 0.2452], ["Rh", "2c", 0.5, 0.5, 0]], "relaxed_in": "r²SCAN", "starting_structure": "a calculated one from the Alexandria database"}, "ground_state": {"method": "r²SCAN", "program": "dft", "energy_above_hull_meV_per_atom": 70}, "notes_on_the_results": {"notes": ["By their coarse meshes of k-points, the list's energies can be several meV off.", "The crystal lies 70 meV per atom above another structure of this formula, a measured one (COD 1538188) in space group Pm-3n.", "The magnetic order is undecided, since the lowest states are too close to rank with confidence. The values are for one of them. Spins are opposed in all of the V1–V2 pairs at 2.54 Å and in all of the V2–V2 pairs at 2.59 Å. The spins form alternating (012) layers, 1.5 Å apart. DFT often gives a metal weak moments that the real one lacks, so this one's may not be real.", "This is the lowest state found from 13 collinear starts. The list's distances and energies, per V, are from rougher runs with fewer k-points, on the structure relaxed from parallel spins. With the two compared states relaxed and with the full k-points, this state lies 0.7 meV per V below parallel spins."]}}